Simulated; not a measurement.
{"formula": "Fr2AmF6", "space_group": "P-3m1", "property": "orbital make-up of the electronic states", "method": {"name": "r²SCAN, with Löwdin's projections of the states", "program": "our DFT code", "known_error": "In our tests on 61 crystals, our DFT code and VASP agreed within 0.05 eV on a centre and 1 point on a share nine times in ten, but another choice of orbitals often changes a share by 10 to 60% of itself, and typically moves a centre by 0.1 eV, or by 0.3 for an early metal's d and 0.7 for a metal's p."}, "notes": ["Our DFT code projects the states on free atoms' orbitals, made orthogonal by Löwdin's method, and our own script averages over energy, so counts and shares are approximate.", "A shell's centre is the mean energy of the middle 80% of its filled states, over all its element's atoms, and its marks are the means around their 10% and 90% points. Its count includes its share of the bonds, so a formally empty shell has one too.", "What a shell has below the lowest energy that is counted, as in the 2s bands of N, O and F, is left out, so its count can be short.", "Energies are from the valence-band top, and states are counted down to −12 eV. A shell may have gaps between its marks, so its centre is a mean and needn't be a level. Weight in a distant band can pull a mark far out, and the centre too.", "In reality the 5f states of Am are much changed by spin–orbit coupling and by correlation, which are left out, so their figures are only a rough guide.", "The shares of the highest filled and the lowest empty state are means over any states that are degenerate with them. Those within 0.3 eV can differ, since a flatter band nearby can outweigh that state.", "The rest of the states lies in shells that aren't named, such as most elements' outer s, or in no orbital, as between the atoms. Most metals' empty p shells aren't projected on, so their neighbours' counts and shares take in part of that weight.", "The d shell of Am is wide enough to take in part of the neighbours' states, so its weight in the filled states can be too high.", "The remaining notes are on the crystal's structure and ground state.", "Nearly all the compounds of Am and Fr from which the hull is built are copies of like elements' compounds, so a missing competing phase is likelier than usual.", "A partly filled 5f shell has several states in r²SCAN, and a calculation can end in one that is up to 0.1 eV per atom above the lowest, with another gap and another ranking of the magnetic orders. In our tests against measurement, r²SCAN bound trivalent americium too weakly, by about 0.8 eV for each Am atom, and tetravalent by 0.4. So it can make americium divalent where it really isn't.", "The ground state's moments on americium are the spins alone, without the orbital moments that spin–orbit coupling brings. In trivalent americium, the usual kind, the orbital moment cancels the spin, so americium may really have no moment.", "r²SCAN puts the filled 5f levels of americium too high and the empty ones too low, so the real gap may be much wider than r²SCAN's, as it was by 1.5 to 2 eV in our tests of three dioxides.", "r²SCAN can choose the wrong magnetic order, or give one to a crystal that really has none."], "caution": "The crystal's structure or ground state is in some doubt; see the notes after the results.", "values": {"filled_shells": {"Am 6d": {"electrons_per_atom": 1.2, "centre_eV": -3.99, "lower_mark_eV": -5.5, "upper_mark_eV": -3.2}, "Am 5f": {"electrons_per_atom": 5.7, "centre_eV": -1.18, "lower_mark_eV": -3.4, "upper_mark_eV": -0.2}, "F 2p": {"electrons_per_atom": 5.5, "centre_eV": -3.07, "lower_mark_eV": -4.3, "upper_mark_eV": -2.3}}, "shares_within_0.3_eV_of_the_valence_band_top_percent": {"Am 5f": 68, "F 2p": 29, "the rest": 3}, "shares_within_0.3_eV_of_the_conduction_band_bottom_percent": {"Am 5f": 78, "F 2p": 19, "the rest": 3}, "shares_of_the_highest_filled_state_percent": {"Am 5f": 67, "F 2p": 30, "the rest": 3}, "shares_of_the_lowest_empty_state_percent": {"Am 5f": 80, "F 2p": 17, "the rest": 3}, "other_spins_edge_below_the_valence_band_top_eV": 2.12, "other_spins_edge_above_the_conduction_band_bottom_eV": 1.9, "top_and_bottom_have_opposite_spins": false}, "structure": {"cell": {"a": 6.727, "c": 4.988}, "sites": [["Fr", "2d", "1/3", "2/3", 0.2959], ["Am", "1a", 0, 0, 0], ["F", "6i", 0.1573, 0.8427, 0.7743]], "relaxed_in": "r²SCAN", "starting_structure": "a guess, made by putting other elements into another crystal's structure, with its cell estimated from like compounds, by learned potentials and a fit to DFT's volumes"}, "ground_state": {"method": "r²SCAN", "program": "our DFT code", "energy_above_hull_meV_per_atom": 0, "magnetic_order": "ferromagnetic", "kind_of_order_is_decided_in_this_method": false}, "notes_on_the_results": {"notes": ["The remaining notes are on the crystal's structure and ground state.", "The magnetic order is undecided, since the lowest states are too close to rank with confidence.", "A distortion to a lower symmetry strains the crystal by up to 1.2% and shifts atoms by up to 0.07 Å, which is averaged out in the structure that is given."]}, "run_times": {"this_property": ["Our DFT code, r²SCAN single point with density of states (9 atoms, 5×5×5 k-mesh, 1,100-point k-mesh for the density of states, spin-polarised): 96 s on 16 vCPUs (Intel Xeon)."]}}